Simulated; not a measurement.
{"formula": "SnH3SBr3", "space_group": "Pmc2_1", "property": "orbital make-up of the electronic states", "method": {"name": "r²SCAN+rVV10, with Löwdin's projections of the states", "program": "our DFT code", "known_error": "In our tests on 61 crystals, our DFT code and VASP agreed within 0.05 eV on a centre and 1 point on a share nine times in ten, but another choice of orbitals often changes a share by 10 to 60% of itself, and typically moves a centre by 0.1 eV, or by 0.3 for an early metal's d and 0.7 for a metal's p."}, "notes": ["Our DFT code projects the states on free atoms' orbitals, made orthogonal by Löwdin's method, and our own script averages over energy, so counts and shares are approximate.", "A shell's centre is the mean energy of the middle 80% of its filled states, over all its element's atoms, and its marks are the means around their 10% and 90% points. Its count includes its share of the bonds, so a formally empty shell has one too.", "The shares of the highest filled and the lowest empty state are means over any states that are degenerate with them. Those within 0.3 eV can differ, since a flatter band nearby can outweigh that state.", "The rest of the states lies in shells that aren't named, such as most elements' outer s, or in no orbital, as between the atoms.", "These states are calculated without spin–orbit coupling, which would split Br 4p and Sn 5p.", "The remaining notes are on the crystal's structure and ground state.", "With spin–orbit coupling a gap in r²SCAN+rVV10 is usually too narrow, so it needn't be nearer the real one than the gap without."], "caution": "The crystal's structure or ground state is in some doubt; see the notes after the results.", "structure": {"cell": {"a": 5.836, "b": 7.977, "c": 8.112}, "sites": [["Sn", "2a", 0, 0.222, 0], ["H", "2b", 0.5, 0.2393, 0.2668], ["H", "4c", 0.3274, 0.4188, 0.3811], ["S", "2b", 0.5, 0.3104, 0.424], ["Br", "2a", 0, 0.0874, 0.348], ["Br", "2a", 0, 0.4479, 0.7243], ["Br", "2b", 0.5, 0.2154, 0.9949]], "relaxed_in": "r²SCAN+rVV10", "starting_structure": "a calculated one from the Alexandria database"}, "values": {"filled_shells": {"Sn 5s": {"electrons_per_atom": 1.9, "centre_eV": -6.14, "lower_mark_eV": -9.2, "upper_mark_eV": -1.3}, "Sn 5p": {"electrons_per_atom": 1.5, "centre_eV": null, "lower_mark_eV": null, "upper_mark_eV": -2.5}, "H 1s": {"electrons_per_atom": 0.6, "centre_eV": -8.39, "lower_mark_eV": -8.7, "upper_mark_eV": -6.4}, "S 3p": {"electrons_per_atom": 4.0, "centre_eV": null, "lower_mark_eV": null, "upper_mark_eV": -4.7}, "Br 4p": {"electrons_per_atom": 5.4, "centre_eV": -3.36, "lower_mark_eV": -5.3, "upper_mark_eV": -2.4}}, "shares_within_0.3_eV_of_the_valence_band_top_percent": {"Br 4p": 54, "Sn 5s": 37, "Sn 5p": 7, "the rest": 2}, "shares_within_0.3_eV_of_the_conduction_band_bottom_percent": {"Sn 5p": 83, "Br 4p": 4, "the rest": 13}, "shares_of_the_highest_filled_state_percent": {"Br 4p": 59, "Sn 5s": 40, "the rest": 1}, "shares_of_the_lowest_empty_state_percent": {"Sn 5p": 87, "Br 4p": 1, "the rest": 12}}, "ground_state": {"method": "r²SCAN+rVV10", "program": "our DFT code", "energy_above_hull_meV_per_atom": 25, "magnetic_order": "none"}, "notes_on_the_results": {"notes": ["Part of Sn 5p lies far down, among the s bands, which pull its lower mark down to −15.7 eV, and can pull its centre too, which comes out at −5.62 eV, so neither is given as a value.", "Part of S 3p lies far down, among the s bands, which pull its lower mark down to −8.7 eV, and can pull its centre too, which comes out at −7.51 eV, so neither is given as a value.", "Energies are from the valence-band top, and states are counted down to −12 eV, or −17 for Sn 5s, Sn 5p, S 3p and Br 4p. A shell may have gaps between its marks, so its centre is a mean and needn't be a level. Weight in a distant band can pull a mark far out, and the centre too.", "The remaining notes are on the crystal's structure and ground state.", "The crystal's relaxation began in space group Pc with 16 atoms in the primitive cell, and ended within 0.03 Å of the higher symmetry of space group Pmc2_1.", "The crystal's strongest bonds, judged by their lengths, formed chains before its relaxation, and now form a three-dimensional network.", "At its size, the gap in r²SCAN+rVV10 is typically 20 to 40% too narrow, by our tests, and can be under half the real one."]}, "run_times": {"this_property": ["Our DFT code, r²SCAN+rVV10 single point with density of states (16 atoms, 60 k-points, 490-point k-mesh for the density of states): 64 s on 16 vCPUs (Intel Xeon)."]}}